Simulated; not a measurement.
{"formula": "NaCr3O8", "space_group": "C2/m", "property": "refractive index and optical absorption", "method": {"name": "r²SCAN+U by independent particles, moved to HSE06's gap, without excitons, local fields, phonons or spin–orbit coupling", "program": "dft", "known_error": "We have no test on magnets, and in our tests on 54 other crystals with direct gaps over 1.2 eV, it missed the refractive index measured below the gap by 3% on average."}, "notes": ["In a magnet one shift for all transitions is crude, and those within an ion's own shell, which colour many such crystals, are missing.", "The onsets share the error of HSE06's gap. In our tests on 44 magnetic insulators of 3d metals, HSE06 missed the measured gap, mostly an edge of absorption, by 0.7 eV on average, and was usually too wide.", "The remaining notes are on the crystal's structure and ground state.", "In our tests on oxides, the gap in r²SCAN with a U missed measured ones by 0.5 eV on average, and was about as often too wide as too narrow.", "r²SCAN+U can choose the wrong magnetic order, or give one to a crystal that really has none."], "values": {"refractive_index_at_long_wavelengths": 2.17, "electronic_permittivity": 4.72, "refractive_index_at_589_nm": 2.3, "refractive_index_at_589_nm_by_polarisation": {"at 15° from c": 2.26, "at 17° from a": 2.3, "nearly perpendicular to the ac plane": 2.34}, "birefringence_at_long_wavelengths": 0.042, "birefringence_at_589_nm": 0.083, "abbe_number": 11, "onset_of_direct_absorption_at_1_per_μm_eV": 3.24, "onset_above_band_gap_eV": 0.09, "onset_of_direct_absorption_at_10_per_μm_eV": 3.36, "direct_absorption_at_589_nm_per_μm": 0, "efficiency_of_an_ideal_solar_cell_0.5_μm_thick_by_direct_absorption_percent": 2.5}, "structure": {"cell": {"a": 8.458, "b": 5.468, "c": 6.801, "beta": 89.5}, "sites": [["Na", "2a", 0, 0, 0], ["Cr", "2c", 0, 0, 0.5], ["Cr", "4i", 0.3608, 0, 0.274], ["O", "4i", 0.2263, 0, 0.4481], ["O", "4i", 0.2811, 0, 0.0637], ["O", "8j", 0.0274, 0.2478, 0.7061]], "relaxed_in": "r²SCAN+U (U = 1 eV on Cr)", "starting_structure": "a calculated one from the Materials Project"}, "ground_state": {"method": "r²SCAN+U", "program": "dft", "energy_above_hull_meV_per_atom": 0, "magnetic_order": "antiferromagnetic"}, "notes_on_the_results": {"notes": ["Every transition is moved up by 1.23 eV, which makes the least direct gap 3.23 eV, as in HSE06. The band gap in HSE06 is 3.15 eV, and without phonons nothing is absorbed between the two.", "The transition across r²SCAN+U's least direct gap is forbidden or nearly so: its Kane energy 2|p|²/m is under 0.01 eV. No transition at that point up to 3.0 eV higher has a mean Kane energy of 1 eV.", "The polarisations' onsets lie close together: their spread, from where one reaches 1 per μm to where all do, is 0.04 eV.", "Up to 10 eV, the mean ε₂, smoothed, has peaks of 3.5 at 3.6 eV, 6.3 at 5.0 eV, 5.8 at 5.8 eV and 4.5 at 7.2 eV.", "Sunlight (AM1.5G) offers 1.2 mA/cm² above the band gap of 3.15 eV, of which a film 500 nm thick on a mirror, with no reflection at its front, absorbs 1.0 by direct transitions. With only the radiative loss of a perfect absorber with that gap, a film's efficiency would be 2.5%."]}, "run_times": {"this_property": ["HSE06 single point with band energies (24 atoms, 24 k-points, bands at 6 k-points, spin-polarised): 59 s on 16 vCPUs (AMD EPYC).", "r²SCAN+U single point with independent-particle optics, 2 runs (24 atoms, 144 k-points, spin-polarised): 51 s (1 k-point for the optics, 64 empty bands) and 38 min (99 empty bands) on 16 vCPUs (AMD EPYC).", "Together these used 11 vCPU-hours."]}}